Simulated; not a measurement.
{"formula": "BaCa2MnSe4", "space_group": "Cmcm", "property": "electric field gradients and quadrupole couplings", "method": {"name": "r²SCAN+rVV10", "program": "dft", "known_error": "In our tests on 74 crystals, none a known magnet or with a U, 83 quadrupole couplings lay typically 10% from the measured ones, but small ones can be far off, and in four salts with nearly degenerate d orbitals Fe's Mössbauer splittings were mostly 1.6 to 3 times too large."}, "notes": ["The gradients are for atoms at rest. Vzz is the tensor's principal value of largest size. A coupling is the size of eQVzz/h, for the isotope's tabulated quadrupole moment Q (Stone, IAEA, INDC(NDS)-0833, 2021). A site's number counts its element's sites in the structure's order.", "The gradients are those of the magnetic state, whose order, uneven filling of the orbitals or slight distortion can give a site a gradient or an asymmetry that the structure's symmetry forbids. Where it makes a site's atoms differ, the largest is given. An NQR line leaves out the hyperfine field of that order, which would split it.", "The remaining notes are on the crystal's structure and ground state.", "Without a U, the gap in r²SCAN+rVV10 of a compound with moments on an open d shell can be several times too narrow.", "r²SCAN+rVV10 can choose the wrong magnetic order, or give one to a crystal that really has none."], "caution": "Some of these results are doubtful; see the notes after them.", "values": {"sites": {"Ba": {"Vzz_1e21_V_per_m2": 2.29, "asymmetry": 0.8, "isotope": "137Ba", "quadrupole_coupling_size_MHz": 13.1, "highest_NQR_line_MHz": 7.21}, "Ca": {"Vzz_1e21_V_per_m2": 0.95, "asymmetry": 0.32, "isotope": "43Ca", "quadrupole_coupling_size_MHz": 0.939, "highest_NQR_line_MHz": 0.199}, "Mn": {"Vzz_1e21_V_per_m2": -0.79, "asymmetry": 0.54, "Vzz_axis": "along c", "isotope": "55Mn", "quadrupole_coupling_size_MHz": 6.28, "highest_NQR_line_MHz": 1.79}, "Se1": {"Vzz_1e21_V_per_m2": 4.49, "asymmetry": 0.27}, "Se2": {"Vzz_1e21_V_per_m2": 7.16, "asymmetry": 0.63}, "Se3": {"Vzz_1e21_V_per_m2": 4.35, "asymmetry": 0.08}}}, "structure": {"cell": {"a": 4.242, "b": 14.259, "c": 14.486}, "sites": [["Ba", "4c", 0, 0.1165, 0.25], ["Ca", "8f", 0, 0.3713, 0.0515], ["Mn", "4c", 0, 0.8446, 0.25], ["Se", "4a", 0, 0, 0], ["Se", "4c", 0, 0.4402, 0.25], ["Se", "8f", 0, 0.2643, 0.6176]], "relaxed_in": "r²SCAN+rVV10", "starting_structure": "a calculated one from the Alexandria database"}, "ground_state": {"method": "r²SCAN+rVV10", "program": "dft", "energy_above_hull_meV_per_atom": 34, "magnetic_order": "antiferromagnetic"}, "notes_on_the_results": {"notes": ["By Löwdin's projections, Mn's d orbitals hold 5.42 electrons, and dxy + dx²−y² − (dxz + dyz)/2 − dz² is −0.01, with z along the axis of Vzz. These counts move charge from anions to cations, so they compare only between sites with like neighbours, and to about 0.03 electron. A positive imbalance makes Vzz more positive, but uneven p orbitals, which aren't counted, often outweigh it.", "Where the asymmetry is near 1, Vzz's sign and axis say little."]}, "run_times": {"this_property": ["r²SCAN+rVV10 single point with electric field gradients (32 atoms, 48 k-points, spin-polarised): 91 s on 16 vCPUs (AMD EPYC).", "r²SCAN+rVV10 single point (32 atoms, 48 k-points, spin-polarised): 2.8 min on 16 vCPUs (AMD EPYC).", "Together these used 69 vCPU-minutes."]}}